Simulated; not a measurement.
{"formula": "Na3GaS3", "space_group": "P2_1/c", "property": "lattice thermal conductivity", "of": {"temperature_K": 600}, "method": {"name": "the phonons' Boltzmann equation with three-phonon, four-phonon and isotope scattering, and wave-like tunnelling between branches, on forces from r²SCAN", "program": "The DFT code, phono3py 4.13 and FourPhonon 1.3, with our own scripts for the force constants", "known_error": "In our tests near 300 K, some in PBEsol, crystals that were too anharmonic for this method or had imaginary modes came out at 0.3 to 4 times the measured value."}, "notes": ["The crystal is taken as perfectly ordered, and any mixing of its elements on one kind of site, as in a solid solution, would usually lower the conductivity, and greatly if their masses differ widely.", "An element's sites are numbered in the order in which the structure lists them.", "Wavevectors q are in the reciprocal axes of the conventional cell.", "The remaining notes are on the crystal's structure and ground state.", "The gap in r²SCAN is typically 20 to 30% too narrow, by our tests."], "caution": "Some of these results are doubtful; see the notes after them.", "structure": {"cell": {"a": 7.17, "b": 6.903, "c": 14.47, "beta": 118.94}, "sites": [["Na", "4e", 0.0672, 0.0365, 0.29], ["Na", "4e", 0.2722, 0.5044, 0.6104], ["Na", "4e", 0.3076, 0.0043, 0.6012], ["Ga", "4e", 0.332, 0.6416, 0.4168], ["S", "4e", 0.0491, 0.7447, 0.9258], ["S", "4e", 0.3431, 0.7417, 0.2725], ["S", "4e", 0.3538, 0.1969, 0.9302]], "relaxed_in": "r²SCAN", "starting_structure": "a calculated one from the Materials Project"}, "values": {"conductivity_W_per_m_K": null}, "ground_state": {"method": "r²SCAN", "program": "dft", "energy_above_hull_meV_per_atom": 0, "magnetic_order": "none"}, "notes_on_the_results": {"notes": ["The conductivity isn't settled, since in displacements as large as thermal motion's at 600 K the cubic forces are 31.8% of the harmonic ones, and we trust force constants of the lattice at rest only up to 30%. The fitted force constants give no imaginary phonon.", "Its phonons' widths are on average 19.8% of their frequencies, counting none as over 100%, where we trust this perturbation theory only up to 8%. Without four-phonon scattering, whose calculated rates are unsure once they are so high, the mean width would be 10.3%. The solution itself came to 0.51 W/(m K), as a mean over directions. That and the figures below may be far off, and count as no values. In our tests, crystals that were too anharmonic mostly came out at 0.4 to 0.9 times their measured conductivities, but CuI at 4 times. The force constants were fitted to the forces in 70 randomly displaced supercells, with Born charges found by perturbation theory with r²SCAN.", "By direction, the solution came to 0.50 W/(m K) along a, 0.51 along b and 0.51 along c, and its principal values are 0.50, 0.51 and 0.53. The lowest lies 14° from a.", "The heat capacity is 1.81 MJ/(m³ K). In displacements as large as classical thermal motion's, the cubic forces are 32% of the harmonic ones. The strongest bonds set that figure, which says little of a loosely held atom. Over all the modes, most of which carry little heat, the phonons' widths are on average 19.8% of their frequencies, and would be 10.3% without four-phonon scattering. Four-phonon collisions make 39% of the scattering of those that carry the heat.", "Half of the heat is carried by phonons below 35 cm⁻¹, and nine tenths below 188, in a spectrum that reaches 408 and whose widest gap runs from 242 to 267. Half is carried by free paths of over 3.0 nm, in modes that hold 0.42% of the heat capacity. Half is carried by phonons that are faster than 2.2 km/s, and half by those that live longer than 1.4 ps. These medians follow whichever modes still carry the heat, so more scattering can raise them.", "By frequency, in steps of 50 cm⁻¹ from zero, the shares of the heat are 71, 11, 5, 4, 2, 1 and 2%, with 4% above 350. By branch, counted from the lowest at each wavevector, the first 6 carry 17, 33, 19, 3, 2 and 1%, and the other 78 together 26%.", "These are the 8 modes with the largest shares of the heat on this mesh of 189 wavevectors, each with its number of equivalent wavevectors, its frequency, speed and lifetime, and their joint share: branch 2 at q = (1/7, 1/9, −1/3), ×4, 25 cm⁻¹, 3.2 km/s, 3.5 ps, 5.6%; branch 3 at q = (1/7, 0, −1/3), ×2, 37 cm⁻¹, 4.1 km/s, 2.7 ps, 4.5%; branch 3 at q = (0, 1/9, 0), ×2, 23 cm⁻¹, 4.2 km/s, 4.2 ps, 4.2%; branch 2 at q = (1/7, 1/9, 0), ×4, 21 cm⁻¹, 2.5 km/s, 4.6 ps, 4.2%; branch 2 at q = (0, 1/9, 0), ×2, 13 cm⁻¹, 2.4 km/s, 9.4 ps, 3.2%; branch 2 at q = (0, 1/9, 1/3), ×4, 25 cm⁻¹, 2.6 km/s, 3.0 ps, 3.2%; branch 2 at q = (1/7, 0, 0), ×2, 17 cm⁻¹, 2.4 km/s, 5.3 ps, 2.8%; branch 3 at q = (1/7, 0, 0), ×2, 32 cm⁻¹, 4.0 km/s, 1.9 ps, 2.6%. The modes nearest Γ also stand for the longer waves that the mesh misses, so their shares, and those of the lowest frequencies, depend on the mesh. The four-phonon rates are sampled at random, so the lifetime and share of a mode that is scattered mostly that way can be far off.", "It would be 24% higher without four-phonon scattering, the same with one isotope of each element, and the same by relaxation times, which treat every collision as resisting the flow. Tunnelling between modes gives 70% of it, or 0.36 W/(m K), which is left out of the shares of the heat above. Our own correction for the longest sound waves, which phono3py's mesh samples poorly, gives 5% of the conductivity. In grains of 100 nm, whose walls scatter every phonon, it is 0.50 W/(m K), or 98% as much. That includes 0.36 W/(m K) of tunnelling, which was calculated again with the walls' scattering added to the modes' widths. Of the heat in those grains, tunnelling aside, half is carried below 37 cm⁻¹ and nine tenths below 196, and the lowest three branches carry 66%. With tunnelling, the conductivity within such a grain is 0.49 W/(m K) along a, 0.50 along b and 0.51 along c. Tunnelling isn't calculated again for the mean values without four-phonon scattering and with one isotope of each element, but is held at 0.36 W/(m K).", "By the fitted force constants, the lowest optical mode at Γ is 52 cm⁻¹, with 46% of its kinetic energy on S (26% on S2 and 16% on S3), 33% on Na (23% on Na3) and 20% on Ga; and the lowest mode of the waves that double the cell, at q = (0, 0, 1/2), is 28 cm⁻¹, moving the atoms mostly along b, with 43% of its kinetic energy on S (15% on S3 and 14% on S2), 30% on Ga and 27% on Na (11% on Na3). Under 40 cm⁻¹ the fit can be off by tens of cm⁻¹, and can hide a weak instability. A mode can be low because its atoms are heavy, so these shares needn't show which atom is held most loosely.", "At 600 K its phonons are strongly damped. Heat then also shifts their frequencies, which is left out, and can change the value by a third or more.", "A separate calculation of its harmonic spectrum, by frozen waves, found no imaginary mode at its own wavevectors."]}, "run_times": {"this_property": ["Drawing of randomly displaced supercells: 2 s on 4 vCPUs (Intel Xeon).", "r²SCAN single point, 74 runs: from 11 s (84 atoms, 4 k-points) to 68 s (140 atoms, 8 k-points) on 16 vCPUs (AMD EPYC), summing to 29 min.", "r²SCAN DFPT permittivity and Born charges with their ground state (28 atoms, 18 k-points, further k-points of its own for the field's response): 34 s on 16 vCPUs (AMD EPYC).", "phono3py and FourPhonon, phonon Boltzmann transport with three-phonon scattering and randomly sampled four-phonon processes, after a fit of force constants to given forces (28 atoms, 189 three-phonon q-points): 9.5 min on 16 vCPUs (AMD EPYC).", "Together these used 10 vCPU-hours."]}}